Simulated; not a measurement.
{"formula": "La2Ti3O9", "space_group": "P2_1", "property": "electric field gradients and quadrupole couplings", "method": {"name": "r²SCAN", "program": "dft", "known_error": "In our tests on 74 crystals, 83 quadrupole couplings of various elements lay typically 10% from the measured ones, and within 25% four times in five, though small ones can be far off."}, "notes": ["The gradients are for atoms at rest. Vzz is the tensor's principal value of largest size. A coupling is the size of eQVzz/h, for the isotope's tabulated quadrupole moment Q (Stone, IAEA, INDC(NDS)-0833, 2021). A site's number counts its element's sites in the structure's order.", "The remaining notes are on the crystal's structure and ground state.", "In a wide-gap oxide of Ti, V, Nb, Ta, Mo or W, the gap in r²SCAN is typically 0 to 15% below the measured edge of absorption, by our tests."], "caution": "Some of these results are doubtful; see the notes after them.", "structure": {"cell": {"a": 8.482, "b": 5.816, "c": 8.754, "beta": 113.81}, "sites": [["La", "2a", 0.2022, 0, 0.0852], ["La", "2a", 0.1789, 0.5115, 0.7419], ["Ti", "2a", 0.0988, 0.4643, 0.3055], ["Ti", "2a", 0.4737, 0.9357, 0.8146], ["Ti", "2a", 0.4956, 0.7334, 0.4771], ["O", "2a", 0.0048, 0.2453, 0.1458], ["O", "2a", 0.0085, 0.724, 0.1933], ["O", "2a", 0.0263, 0.3773, 0.458], ["O", "2a", 0.3126, 0.3708, 0.0311], ["O", "2a", 0.3275, 0.8671, 0.908], ["O", "2a", 0.3466, 0.9755, 0.3924], ["O", "2a", 0.3423, 0.4632, 0.3785], ["O", "2a", 0.4073, 0.7038, 0.6655], ["O", "2a", 0.4345, 0.2205, 0.7035]], "relaxed_in": "r²SCAN", "starting_structure": "a calculated one from the Alexandria database"}, "values": {"sites": {"La1": {"Vzz_1e21_V_per_m2": -20.1, "asymmetry": 0.22, "Vzz_axis": "at 15° to its shortest bond (to O)", "isotope": "139La", "quadrupole_coupling_size_MHz": 99.9, "highest_NQR_line_MHz": 21.3}, "La2": {"Vzz_1e21_V_per_m2": 16.7, "asymmetry": 0.71, "Vzz_axis": "at 86° to its shortest bond (to O)", "isotope": "139La", "quadrupole_coupling_size_MHz": 83.3, "highest_NQR_line_MHz": 16.9}, "Ti1": {"Vzz_1e21_V_per_m2": -4.75, "asymmetry": 0.75, "isotope": "49Ti", "quadrupole_coupling_size_MHz": 28.4, "highest_NQR_line_MHz": 5.72}, "Ti2": {"Vzz_1e21_V_per_m2": 4.85, "asymmetry": 0.57, "isotope": "49Ti", "quadrupole_coupling_size_MHz": 29.0, "highest_NQR_line_MHz": 5.99}, "Ti3": {"Vzz_1e21_V_per_m2": -4.12, "asymmetry": 0.94, "isotope": "49Ti", "quadrupole_coupling_size_MHz": 24.6, "highest_NQR_line_MHz": 4.77}, "O1": {"Vzz_1e21_V_per_m2": 0.69, "asymmetry": 0.87, "isotope": "17O", "quadrupole_coupling_size_MHz": 0.426, "highest_NQR_line_MHz": 0.115}, "O2": {"Vzz_1e21_V_per_m2": 1.26, "asymmetry": 0.92, "isotope": "17O", "quadrupole_coupling_size_MHz": 0.778, "highest_NQR_line_MHz": 0.208}, "O3": {"Vzz_1e21_V_per_m2": 2.15, "asymmetry": 0.41, "isotope": "17O", "quadrupole_coupling_size_MHz": 1.33, "highest_NQR_line_MHz": 0.387}, "O4": {"Vzz_1e21_V_per_m2": 0.65, "asymmetry": 0.71, "isotope": "17O", "quadrupole_coupling_size_MHz": 0.404, "highest_NQR_line_MHz": 0.112}, "O5": {"Vzz_1e21_V_per_m2": 1.03, "asymmetry": 0.33, "isotope": "17O", "quadrupole_coupling_size_MHz": 0.64, "highest_NQR_line_MHz": 0.188}, "O6": {"Vzz_1e21_V_per_m2": -2.69, "asymmetry": 0.72, "isotope": "17O", "quadrupole_coupling_size_MHz": 1.66, "highest_NQR_line_MHz": 0.46}, "O7": {"Vzz_1e21_V_per_m2": -2.24, "asymmetry": 0.29, "isotope": "17O", "quadrupole_coupling_size_MHz": 1.38, "highest_NQR_line_MHz": 0.409}, "O8": {"Vzz_1e21_V_per_m2": -2.16, "asymmetry": 0.6, "isotope": "17O", "quadrupole_coupling_size_MHz": 1.34, "highest_NQR_line_MHz": 0.378}, "O9": {"Vzz_1e21_V_per_m2": -1.52, "asymmetry": 0.51, "isotope": "17O", "quadrupole_coupling_size_MHz": 0.941, "highest_NQR_line_MHz": 0.27}}}, "ground_state": {"method": "r²SCAN", "program": "dft", "energy_above_hull_meV_per_atom": 90, "magnetic_order": "none"}, "notes_on_the_results": {"notes": ["Where the asymmetry is near 1, Vzz's sign and axis say little.", "The remaining notes are on the crystal's structure and ground state.", "The crystal's relaxation moved far from the starting structure.", "Another structure of this formula, one from the Materials Project in space group C2, lies 60 meV per atom below the crystal."]}, "run_times": {"this_property": ["r²SCAN single point with electric field gradients (28 atoms, 96 k-points): 34 s on 16 vCPUs (AMD EPYC)."]}}